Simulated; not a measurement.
{"formula": "Ag3Zn8", "space_group": "C2/m", "property": "optical response and colour of a metal", "method": {"name": "r²SCAN", "program": "dft", "known_error": "In our tests on 21 metals, its reflectance near 633 nm missed the measured one by 4 percentage points in the median, but by 19 to 28 in copper, TiN and AuAl₂, and in an earlier test by 38 in VN."}, "notes": ["The spectrum is that of independent particles, without local fields or spin–orbit coupling. The free electrons' damping isn't calculated, but taken as 0.1 eV. The transitions between bands are smeared by 0.1 eV, and their lifetimes, which would smooth peaks and dips, are left out.", "A reflectance is a flat surface's at normal incidence, and the colour is that of its mirror reflection in daylight. They and ε are means over polarisations. The film is free-standing and has that mean ε, and the sunlight is AM1.5G. The sphere is far smaller than the wavelength, and a value for a range is a mean over photon energy.", "r²SCAN puts the filled d bands of Ag too high, so any transitions from them begin too low, in a true metal by some tenths of an eV.", "The lowest plasmon is taken as the first energy at which ε₁ rises through zero with an ε₂ under 2, or under 5 if that zero is sharp. The strongest peak of energy loss can lie far higher. Over 8 eV ε₁ often grazes zero, so the plasmon can be many eV wide, and another zero could have counted. Its energy hasn't been tested against measurement."], "structure": {"cell": {"a": 8.761, "b": 3.87, "c": 9.947, "beta": 104.67}, "sites": [["Ag", "2a", 0, 0, 0], ["Ag", "4i", 0.0918, 0, 0.6416], ["Zn", "4i", 0.1838, 0, 0.2727], ["Zn", "4i", 0.2733, 0, 0.9113], ["Zn", "4i", 0.3613, 0, 0.5461], ["Zn", "4i", 0.4566, 0, 0.1821]], "relaxed_in": "r²SCAN", "starting_structure": "a calculated one from the Alexandria database"}, "values": {"unscreened_plasma_energy_of_free_electrons_eV": 7.86, "least_unscreened_plasma_energy_over_polarisations_eV": 6.72, "polarisation_of_plasmon_and_onset": "in the direction in which the crystal conducts best", "lowest_plasmon_eV": 10.97, "interband_onset_eV": null, "reflectance_percent": {"450 nm": 76, "550 nm": 77, "633 nm": 78, "650 nm": 78}, "permittivity_at_633_nm": {"ε1": -24, "ε2": 22}, "interband_ε2": {"0.5 eV": 55, "0.75 eV": 55, "1 eV": 55, "1.25 eV": 40, "1.5 eV": 30, "2 eV": 21, "3 eV": 8.8, "5 eV": 2.4}, "plasmonic_quality_−ε1/ε2_at_633_nm": 1.1, "colour_CIELAB": {"L*": 90, "a*": 1, "b*": 1, "C*": 1}, "sunlight_absorbed_by_an_opaque_piece_percent": 19, "daylight_through_a_10_nm_film_percent": 17, "width_of_hyperbolic_range_eV": 0.0, "absorption_of_a_small_sphere_in_water_um2_per_um3": {"400 to 700 nm": 9.3, "700 to 1350 nm": 2.1}, "mean_interband_ε2_from_800_to_2500_nm": 47}, "ground_state": {"method": "r²SCAN", "program": "dft", "energy_above_hull_meV_per_atom": 36, "magnetic_order": "none"}, "notes_on_the_results": {"notes": ["The free electrons' plasma energy is 7.86 eV (8.4 at 4° from c, 8.4 along b and 6.7 nearly perpendicular to the bc plane). The plasmon is given for light polarised in the direction in which the crystal conducts best. With the transitions between bands, the lowest plasmon lies at 10.97 eV, where that polarisation's ε₁ rises through zero and ε₂, with the free electrons' part, is 1.3.", "For light polarised in the direction in which the crystal conducts best, the ε₂ of the transitions between bands is already over 1 at 0.3 eV, the lowest energy that is looked at, so no onset is given. A clear window, in which it stays under 1 just above the plasmon, is looked for only where the plasmon lies under 5 eV.", "At 633 nm, depending on the polarisation, the reflectance runs from 77 to 79%, a contrast of 2 points.", "The absorption of a small sphere of it in water has no strong, clear peak between 0.5 and 5 eV, but rises to 187 μm² per μm³ by 5 eV. The sphere's plasmon needs ε₁ near −3.5 and a small ε₂."]}, "run_times": {"this_property": ["r²SCAN single point with independent-particle optics (11 atoms, 384 k-points, 192-point k-mesh for the optics, 129 bands, k·p interpolation between the k-points): 67 s on 16 vCPUs (AMD EPYC)."]}}